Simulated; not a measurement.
{"molecule": "TiCp(OMe)2", "what": "How (cyclopentadienyl)dimethoxotitanium ionises, takes up an electron and breaks into ions, in the gas", "formula": "C7H11O2Ti", "ligands": {"Cp": "cyclopentadienyl", "OMe": "methoxo"}, "about": "Each species is calculated as one molecule in vacuum, in its lowest form found. Molecules are chosen to fill series, and some have never been made.", "series": ["The ions of MCp(OMe)2, in the gas", "The ions of Ti(OMe)2X, in the gas", "The ions of TiCpX2, in the gas", "The ions of TiCp(OMe)ₙ, in the gas", "Ions by the loss of Cp from MCp(OMe)2, in the gas", "Ions by the loss of X from Ti(OMe)2X, in the gas", "Ions by the loss of Cp from TiCpX2, in the gas", "Ions by the loss of Cp from TiCp(OMe)ₙ, in the gas", "Ions by the loss of OMe from MCp(OMe)2, in the gas", "Ions by the loss of OMe from Ti(OMe)2X, in the gas", "Ions by the loss of X from TiCpX2, in the gas", "Ions by the loss of OMe from TiCp(OMe)ₙ, in the gas"], "method": {"program": "PySCF 2.15.1, with density fitting. Our own code converges most of its orbitals, by direct minimisation, moves the atoms, and does some of its sums in a faster order.", "structures": "Relaxed in ωB97X-D3(BJ) and def2-TZVP (def2-SVP on C and H past 12 atoms), with core potentials beyond Kr, and with diffuse s and p functions for an anion. Differences of its forces gave the harmonic vibrations. Hirshfeld's charges and spins rest on spherical, spin-restricted Hartree–Fock atoms in their ground configurations, with fractional fillings.", "search": "A neutral's shapes, conformers and spins were searched with the learned potential OrbMol-v2, and then with DFT. Each ion was relaxed in its likely spins, first in def2-SVP, from the neutral's structure, from forms that the potential proposed and, with up to 8 atoms, from stretched and bent ones. It's the lowest form that any start reached, even if its bonds changed. Other isomers weren't searched for, and may lie lower.", "energies": "Differences of single points on those structures, with all electrons and scalar relativity (X2C), in x2c-TZVPPall with diffuse s, p and d functions (on H, x2c-TZVPall with a diffuse s). Each electronic state is the lowest found in ωB97X-D3(BJ), and the other methods start from it. Open shells are unrestricted, and so is a singlet where that was found to lower it. The main method is ωB97M-V, whose VV10 term is added after convergence, and B2GP-PLYP is a double hybrid. Each species has the spin that is lowest in ωB97M-V, unless all three other functionals put another lower. PBE0, and r²SCAN more so, tend to spread a hole or an extra electron too widely, which makes such ions too stable. An anion counts only if it holds its electron, in ωB97M-V and at its own structure, since the energy of one that doesn't depends on the basis.", "shared_terms": "Every method's value includes the same spin–orbit shift, from two-component X2C with Boettger's screening, in a split-valence basis, with 30% exact and 70% non-collinear Slater exchange, whose spin part is scaled where a transition metal's spin would otherwise change. In tests that scaling itself lowered a state by up to 0.14 eV (2% of an ionisation energy), and which states had it isn't recorded. The shift can also miss much of a degenerate level's lowering, which matters most in small radicals of heavy metals. Adiabatic values and thresholds are for 0 K, with the same unscaled zero-point energies. Vertical ones have none. An affinity is positive where the anion lies below the neutral.", "neutrals_whose_search_was_refined_in_PBE0-D3(BJ)_in_dft": ["TiCp(OMe)2", "Ti(OMe)2", "Cp", "TiCp(OMe)", "OCH3"]}, "checks_against_measurements": ["On 24 measured vertical ionisation energies of transition metals' compounds (d⁰ and d¹⁰ halides and oxides, metallocenes and two carbonyls), ωB97M-V is off by a mean of 0.22 eV (2.3%), which passes the limit of 5% that was set beforehand, as do its trends. It had no case like this one, so this counts as unchecked.", "On 23 measured adiabatic ionisation energies of transition metals' compounds (small oxides, carbonyls, Cp compounds and three monofluorides), ωB97M-V is off by a mean of 0.22 eV (2.9%), which passes the limit of 5% that was set beforehand, as do its trends. It had no case like this one, so this counts as unchecked.", "On 36 measured adiabatic electron affinities of transition metals' compounds (mostly oxides and carbonyls, with only two halides), ωB97M-V is off by a mean of 0.20 eV (9.8%), which passes the limit of 12% that was set beforehand, as do its trends. It had no case like this one, so this counts as unchecked.", "On 14 measured vertical detachment energies (two thirds of them of metal halides' closed-shell anions), ωB97M-V is off by a mean of 0.13 eV (2.7%), but that is too few to judge. It gave no value for 1 more. Its mean signed error is -2.0%, and its largest is 0.22 eV. Its differences between related molecules are 17% off, and 5 of the 5 that are clearly not zero have the right sign. The other methods' mean errors are PBE0-D3(BJ) 11.1% on 14, r²SCAN-D4 15.0% on 14, B2GP-PLYP-D3(BJ) 5.4% on 14, CCSD(T) 1.2% on 14.", "On 16 measured thresholds of dissociative ionisation (of halomethanes, three hydrides and three carbonyls), ωB97M-V is off by a mean of 0.25 eV (2.1%), which passes the limit of 3% that was set beforehand, as do its trends. It had no case like this one, so this counts as unchecked.", "Vertical affinities and the other thresholds have no check of their own."], "check_of_the_search": "120 of these molecules, of up to 25 atoms, were drawn at random and calculated again from other starts, with twice the search. Of 63 main-group ones, 59 kept their ionisation energies and adiabatic affinity within 0.05 eV (about 0.5% of an ionisation energy), and in 1 a value changed by over 0.2 eV or only one search found the ion. Of 57 with a transition metal, 54 kept their ionisation energies and adiabatic affinity within 0.05 eV (about 0.5% of an ionisation energy), and in none a value changed by over 0.2 eV or only one search found the ion.", "check_in_a_second_code": "Psi4 1.11 repeated ωB97M-V's single points for 56 small molecules drawn at random, from its own first guess and with no search for the electronic state. Of 99 adiabatic ionisation energies and affinities, 88 agree within 0.02 eV (about 0.2% of an ionisation energy, or 1% of an affinity), and 9 differ by over 0.1 eV. In 8 of those Psi4's total energies are the higher, as they would be if it stopped in a higher state. The median difference is 0.3 meV. ", "doubts": ["Some of these results are doubtful; see the notes after them."], "ionisation": {"vertical_ionisation_energy": {"eV": {"ωB97M-V": 6.7, "PBE0-D3(BJ)": 6.54, "r²SCAN-D4": 6.32, "B2GP-PLYP-D3(BJ)": 6.26}, "agreement": "They agree on its sign, and span 0.44 eV (7% of ωB97M-V's).", "of_which_eV": {"spin–orbit": 0.0}}, "adiabatic_ionisation_energy": {"eV": {"ωB97M-V": 6.51, "PBE0-D3(BJ)": 6.37, "r²SCAN-D4": 6.21, "B2GP-PLYP-D3(BJ)": 6.13}, "agreement": "They agree on its sign, and span 0.38 eV (6% of ωB97M-V's).", "of_which_eV": {"zero-point": 0.04, "spin–orbit": 0.0}}, "the_ion's_relaxation_from_the_neutral's_structure_in_ωB97M-V_eV": -0.23, "the_orbital_that_is_emptied_in_ωB97M-V": {"percent_on": {"Ti 3d": 83, "Ti 4s": 9, "beyond the free atoms' filled and partly filled shells": 4}, "rms_radius_Å": 1.2, "without_that_electron_it_is_a": "singlet"}}, "attachment": {"adiabatic_electron_affinity": {"eV": {"ωB97M-V": -0.03, "PBE0-D3(BJ)": -0.17, "r²SCAN-D4": -0.1, "B2GP-PLYP-D3(BJ)": -0.16}, "agreement": "They leave its sign open, as one is within 0.05 eV of zero, and span 0.14 eV.", "of_which_eV": {"zero-point": 0.12, "spin–orbit": 0.0}}, "anion's_vertical_detachment_energy": {"eV": {"ωB97M-V": 0.08, "PBE0-D3(BJ)": -0.05, "r²SCAN-D4": 0.0, "B2GP-PLYP-D3(BJ)": -0.02}, "agreement": "They leave its sign open, as one is within 0.05 eV of zero, and span 0.13 eV (162% of ωB97M-V's).", "of_which_eV": {"spin–orbit": 0.0}}, "the_extra_electron's_orbital_in_the_relaxed_anion_in_ωB97M-V": {"percent_on": {"Ti 3d": 76, "Ti 4s": 14, "C 2p": 6}, "rms_radius_Å": 1.6, "without_that_electron_it_is_a": "doublet"}, "notes": ["At the neutral's structure, TiCp(OMe)2⁻ isn't bound in these calculations, so no vertical affinity is given.", "In ωB97M-V the anion lies above the neutral and a free electron, so it's at best metastable."]}, "breaking": {"a_threshold_is": "The least energy that an electron has to bring, for two parts at rest in their lowest forms. An ion can appear later than that, since no barrier or rate of breaking is calculated, and attachment happens only at the molecule's resonances, which aren't calculated either. A negative threshold means that the step gives out energy. To break a bond into neutrals or an ion pair, an electron usually has to excite the molecule first, which can take several eV more than the energy given. Only the breaks that are listed were calculated, and another, such as one within a ligand or the loss of H2 or HX, may need less.", "breaks": [{"parts": [{"species": "Ti(OMe)2", "name": "dimethoxotitanium", "spins": {"Ti(OMe)2": "triplet", "Ti(OMe)2⁺": "doublet", "Ti(OMe)2⁻": "doublet"}, "in_ωB97M-V_eV": {"adiabatic ionisation energy": 6.35, "adiabatic electron affinity": 0.58}}, {"species": "Cp", "name": "cyclopentadienyl radical", "spins": {"Cp": "doublet", "Cp⁺": "triplet", "Cp⁻": "singlet"}, "in_ωB97M-V_eV": {"adiabatic ionisation energy": 8.32, "adiabatic electron affinity": 1.78}}], "thresholds": [{"bond dissociation energy at 0 K": "TiCp(OMe)2 → Ti(OMe)2 + Cp", "eV": {"ωB97M-V": 4.02, "PBE0-D3(BJ)": 3.97, "r²SCAN-D4": 4.0, "B2GP-PLYP-D3(BJ)": 4.09}, "agreement": "They agree on its sign, and span 0.12 eV (3% of ωB97M-V's).", "of_which_eV": {"zero-point": -0.19, "spin–orbit": 0.0}}, {"dissociative ionisation": "e⁻ + TiCp(OMe)2 → Ti(OMe)2⁺ + Cp + 2 e⁻", "eV": {"ωB97M-V": 10.37, "PBE0-D3(BJ)": 10.35, "r²SCAN-D4": 10.33, "B2GP-PLYP-D3(BJ)": 10.42}, "agreement": "They agree on its sign, and span 0.09 eV (1% of ωB97M-V's).", "of_which_eV": {"zero-point": -0.16, "spin–orbit": 0.0}, "dissociation_energy_of_TiCp(OMe)2⁺_into_these_in_ωB97M-V_eV": 3.86}, {"dissociative ionisation": "e⁻ + TiCp(OMe)2 → Ti(OMe)2 + Cp⁺ + 2 e⁻", "eV": {"ωB97M-V": 12.34, "PBE0-D3(BJ)": 12.22, "r²SCAN-D4": 12.19, "B2GP-PLYP-D3(BJ)": 12.27}, "agreement": "They agree on its sign, and span 0.15 eV (1% of ωB97M-V's).", "of_which_eV": {"zero-point": -0.11, "spin–orbit": 0.0}, "dissociation_energy_of_TiCp(OMe)2⁺_into_these_in_ωB97M-V_eV": 5.83}, {"dissociative attachment": "e⁻ + TiCp(OMe)2 → Ti(OMe)2⁻ + Cp", "eV": {"ωB97M-V": 3.44, "PBE0-D3(BJ)": 3.58, "r²SCAN-D4": 3.65, "B2GP-PLYP-D3(BJ)": 3.7}, "agreement": "They agree on its sign, and span 0.26 eV (8% of ωB97M-V's).", "of_which_eV": {"zero-point": -0.23, "spin–orbit": 0.0}, "dissociation_energy_of_TiCp(OMe)2⁻_into_these_in_ωB97M-V_eV": 3.41}, {"dissociative attachment": "e⁻ + TiCp(OMe)2 → Ti(OMe)2 + Cp⁻", "eV": {"ωB97M-V": 2.24, "PBE0-D3(BJ)": 2.24, "r²SCAN-D4": 2.31, "B2GP-PLYP-D3(BJ)": 2.25}, "agreement": "They agree on its sign, and span 0.07 eV (3% of ωB97M-V's).", "of_which_eV": {"zero-point": -0.19, "spin–orbit": 0.0}, "dissociation_energy_of_TiCp(OMe)2⁻_into_these_in_ωB97M-V_eV": 2.21}, {"ion pair": "e⁻ + TiCp(OMe)2 → Ti(OMe)2⁺ + Cp⁻ + e⁻", "eV": {"ωB97M-V": 8.59, "PBE0-D3(BJ)": 8.62, "r²SCAN-D4": 8.64, "B2GP-PLYP-D3(BJ)": 8.59}, "agreement": "They agree on its sign, and span 0.05 eV (1% of ωB97M-V's).", "of_which_eV": {"zero-point": -0.16, "spin–orbit": 0.0}}]}, {"parts": [{"species": "TiCp(OMe)", "name": "(cyclopentadienyl)(methoxo)titanium", "spins": {"TiCp(OMe)": "triplet", "TiCp(OMe)⁺": "doublet"}, "in_ωB97M-V_eV": {"adiabatic ionisation energy": 5.95}, "notes": ["The lowest form found of TiCp(OMe)⁻ doesn't hold its electron in ωB97M-V."]}, {"species": "OCH3", "name": "methoxy radical", "spins": {"OCH3": "doublet", "OCH3⁺": "singlet", "OCH3⁻": "singlet"}, "in_ωB97M-V_eV": {"adiabatic ionisation energy, to OCH3⁺ (rearranged)": 7.17, "adiabatic electron affinity": 1.46}, "notes": ["OCH3⁺ has 1 stretched or broken C–H bond (1.89 Å) and 1 new O–H contact at a bonding distance (0.98 Å).", "In the search's def2-SVP, the lowest form with the neutral's bonds is a triplet 3.5 eV higher, which may not be a minimum."]}], "thresholds": [{"bond dissociation energy at 0 K": "TiCp(OMe)2 → TiCp(OMe) + OCH3", "eV": {"ωB97M-V": 4.33, "PBE0-D3(BJ)": 4.24, "r²SCAN-D4": 4.38, "B2GP-PLYP-D3(BJ)": 4.48}, "agreement": "They agree on its sign, and span 0.24 eV (6% of ωB97M-V's).", "of_which_eV": {"zero-point": -0.18, "spin–orbit": 0.0}}, {"dissociative ionisation": "e⁻ + TiCp(OMe)2 → TiCp(OMe)⁺ + OCH3 + 2 e⁻", "eV": {"ωB97M-V": 10.28, "PBE0-D3(BJ)": 10.18, "r²SCAN-D4": 10.34, "B2GP-PLYP-D3(BJ)": 10.38}, "agreement": "They agree on its sign, and span 0.20 eV (2% of ωB97M-V's).", "of_which_eV": {"zero-point": -0.15, "spin–orbit": 0.0}, "dissociation_energy_of_TiCp(OMe)2⁺_into_these_in_ωB97M-V_eV": 3.77}, {"dissociative ionisation": "e⁻ + TiCp(OMe)2 → TiCp(OMe) + OCH3⁺ (rearranged) + 2 e⁻", "eV": {"ωB97M-V": 11.5, "PBE0-D3(BJ)": 11.61, "r²SCAN-D4": 11.82, "B2GP-PLYP-D3(BJ)": 11.65}, "agreement": "They agree on its sign, and span 0.32 eV (3% of ωB97M-V's).", "of_which_eV": {"zero-point": -0.06, "spin–orbit": 0.0}, "dissociation_energy_of_TiCp(OMe)2⁺_into_these_in_ωB97M-V_eV": 4.99}, {"dissociative attachment": "e⁻ + TiCp(OMe)2 → TiCp(OMe) + OCH3⁻", "eV": {"ωB97M-V": 2.87, "PBE0-D3(BJ)": 2.87, "r²SCAN-D4": 2.99, "B2GP-PLYP-D3(BJ)": 2.98}, "agreement": "They agree on its sign, and span 0.12 eV (4% of ωB97M-V's).", "of_which_eV": {"zero-point": -0.2, "spin–orbit": 0.0}, "dissociation_energy_of_TiCp(OMe)2⁻_into_these_in_ωB97M-V_eV": 2.83}, {"ion pair": "e⁻ + TiCp(OMe)2 → TiCp(OMe)⁺ + OCH3⁻ + e⁻", "eV": {"ωB97M-V": 8.82, "PBE0-D3(BJ)": 8.8, "r²SCAN-D4": 8.95, "B2GP-PLYP-D3(BJ)": 8.88}, "agreement": "They agree on its sign, and span 0.15 eV (2% of ωB97M-V's).", "of_which_eV": {"zero-point": -0.18, "spin–orbit": 0.0}}]}], "notes": ["In ωB97M-V the lowest dissociative ionisation here is e⁻ + TiCp(OMe)2 → TiCp(OMe)⁺ + OCH3 + 2 e⁻, at 10.28 eV. Another is lower in r²SCAN-D4.", "In ωB97M-V the lowest dissociative attachment here is e⁻ + TiCp(OMe)2 → Ti(OMe)2 + Cp⁻, at 2.24 eV. It's the lowest in the other methods too."]}, "structures": [{"species": "TiCp(OMe)2", "spin": "doublet", "⟨S²⟩_in_ωB97M-V": 0.75, "in_ωB97X-D3(BJ)": {"parts": [{"part": "Ti", "count": 1, "Hirshfeld_charge_e": 0.45, "Hirshfeld_spin": 0.93}, {"part": "Cp", "count": 1, "distances_Å": {"Ti–C": [2.342, 2.349, 2.35, 2.374, 2.374]}, "Hirshfeld_charge_e": -0.03, "Hirshfeld_spin": 0.07}, {"part": "OMe", "count": 2, "distances_Å": {"Ti–O": 1.811}, "Hirshfeld_charge_e": -0.21, "Hirshfeld_spin": 0.0}], "angles_degrees": {"Cp–Ti–O": [121, 124], "O–Ti–O": [115]}, "zero_point_energy_eV": 4.593, "atoms_Å": "Ti 0.000 0.000 0.000; C -1.220 -1.331 -1.492; C -1.489 0.025 -1.817; C -2.180 0.602 -0.720; C -2.326 -0.387 0.281; C -1.725 -1.584 -0.190; H -0.682 -2.043 -2.118; H -1.220 0.529 -2.746; H -2.506 1.640 -0.645; H -2.782 -0.243 1.261; H -1.670 -2.531 0.349; C 2.415 -1.579 -1.221; O 1.582 -0.732 -0.492; H 2.979 -2.247 -0.545; H 3.146 -0.994 -1.808; H 1.839 -2.210 -1.924; C -0.514 2.225 2.103; O 0.103 1.286 1.277; H -1.612 2.236 1.958; H -0.132 3.240 1.891; H -0.312 2.001 3.166"}}, {"species": "TiCp(OMe)2⁺", "spin": "singlet", "spins_relaxed": ["singlet", "triplet"], "starts_relaxed": {"by the learned potential": 34, "by DFT": 3}, "in_ωB97X-D3(BJ)": {"parts": [{"part": "Ti", "count": 1, "Hirshfeld_charge_e": 0.72}, {"part": "Cp", "count": 1, "distances_Å": {"Ti–C": [2.299, 2.299, 2.318, 2.32, 2.324]}, "Hirshfeld_charge_e": 0.32}, {"part": "OMe", "count": 2, "distances_Å": {"Ti–O": 1.738}, "Hirshfeld_charge_e": -0.02}], "angles_degrees": {"Cp–Ti–O": [122, 125], "O–Ti–O": [113]}, "zero_point_energy_eV": 4.631, "atoms_Å": "Ti 0.000 0.000 0.000; C -1.185 -1.323 -1.500; C -1.444 0.042 -1.788; C -2.134 0.612 -0.675; C -2.264 -0.388 0.312; C -1.658 -1.581 -0.189; H -0.664 -2.029 -2.147; H -1.174 0.563 -2.710; H -2.469 1.647 -0.592; H -2.722 -0.267 1.295; H -1.583 -2.533 0.342; C 2.560 -1.463 -1.049; O 1.528 -0.695 -0.449; H 3.093 -2.017 -0.262; H 3.260 -0.782 -1.554; H 2.130 -2.167 -1.778; C -0.255 2.238 2.138; O 0.147 1.234 1.219; H -1.349 2.359 2.114; H 0.233 3.185 1.862; H 0.068 1.945 3.147"}}, {"species": "TiCp(OMe)2⁻", "spin": "singlet", "⟨S²⟩_in_ωB97M-V": 0.07, "spins_relaxed": ["singlet", "triplet"], "electronic_energies_of_other_low_spins_over_this_one_eV": {"triplet": {"ωB97M-V": 0.0, "PBE0-D3(BJ)": -0.11, "r²SCAN-D4": -0.02, "B2GP-PLYP-D3(BJ)": 0.07}}, "starts_relaxed": {"by the learned potential": 60, "by DFT": 6}, "in_ωB97X-D3(BJ)": {"parts": [{"part": "Ti", "count": 1, "Hirshfeld_charge_e": 0.18, "Hirshfeld_spin": 0.0}, {"part": "Cp", "count": 1, "distances_Å": {"Ti–C": [2.32, 2.363, 2.365, 2.426, 2.427]}, "Hirshfeld_charge_e": -0.43, "Hirshfeld_spin": 0.0}, {"part": "OMe", "count": 1, "distances_Å": {"Ti–O": 1.893}, "Hirshfeld_charge_e": -0.37, "Hirshfeld_spin": 0.0}, {"part": "OMe", "count": 1, "distances_Å": {"Ti–O": 1.904}, "Hirshfeld_charge_e": -0.38, "Hirshfeld_spin": 0.0}], "angles_degrees": {"Cp–Ti–O": [120, 127], "O–Ti–O": [113]}, "zero_point_energy_eV": 4.469, "atoms_Å": "Ti 0.000 0.000 0.000; C -1.246 -1.312 -1.452; C -1.516 0.043 -1.813; C -2.231 0.617 -0.727; C -2.384 -0.359 0.284; C -1.767 -1.564 -0.147; H -0.680 -2.025 -2.055; H -1.278 0.529 -2.759; H -2.543 1.661 -0.654; H -2.833 -0.192 1.265; H -1.756 -2.512 0.390; C 2.411 -1.574 -1.274; O 1.681 -0.734 -0.470; H 2.924 -2.372 -0.690; H 3.205 -1.031 -1.835; H 1.786 -2.094 -2.037; C -0.585 2.245 2.088; O 0.138 1.357 1.329; H -1.675 2.225 1.859; H -0.250 3.297 1.933; H -0.488 2.040 3.179"}}], "notes_on_the_results": {"doubts": ["The methods disagree on the spin of TiCp(OMe)2⁻: the triplet is lower in PBE0-D3(BJ) and r²SCAN-D4, by up to 0.11 eV. The relaxed TiCp(OMe)2⁻ is taken as the singlet in every method.", "In the reference determinant of B2GP-PLYP-D3(BJ), Ti(OMe)2⁻ is a mixture of spins (⟨S²⟩ is 1.08, against 0.75 for a pure doublet), which makes B2GP-PLYP-D3(BJ) less sure.", "TiCp(OMe)2⁻ holds its electron so weakly that more diffuse functions might bind it markedly more."]}, "run_times": ["ωB97X-D3(BJ) relaxations of a neutral species, with its vibrations, and its single points in four functionals and with spin–orbit coupling, and its ions at that structure, its Hartree–Fock orbitals and its dipole in small fields, in PySCF, 2 runs (16 to 21 atoms): 2,156 to 2,524 s each on 8 vCPUs (AMD EPYC).", "search over the ions' shapes, conformers and spins, with the learned potential OrbMol-v2, 5 runs (5 to 21 atoms): 25 to 185 s each on 4 vCPUs (AMD EPYC, Intel Xeon).", "ωB97X-D3(BJ) relaxations of a cation, with its vibrations, and its single points in four functionals and with spin–orbit coupling, in PySCF, 2 runs (16 to 21 atoms): 1,177 to 1,690 s each on 8 vCPUs (AMD EPYC).", "ωB97X-D3(BJ) relaxations of an anion, with its vibrations, and its single points in four functionals and with spin–orbit coupling, in PySCF (21 atoms): 5,482 s on 8 vCPUs (AMD EPYC).", "ωB97X-D3(BJ) relaxations of a neutral species, with its vibrations, and its single points in four functionals and with spin–orbit coupling, and its ions at that structure, its Hartree–Fock orbitals and its dipole in small fields, in PySCF, 3 runs (5 to 11 atoms): 64 to 1,536 s each on 4 vCPUs (AMD EPYC).", "ωB97X-D3(BJ) relaxations of a cation, with its vibrations, and its single points in four functionals and with spin–orbit coupling, in PySCF, 3 runs (5 to 11 atoms): 71 to 902 s each on 4 vCPUs (AMD EPYC, Intel Xeon).", "ωB97X-D3(BJ) relaxations of an anion, with its vibrations, and its single points in four functionals and with spin–orbit coupling, in PySCF, 3 runs (5 to 11 atoms): 70 to 1,983 s each on 4 vCPUs (AMD EPYC, Intel Xeon).", "ωB97X-D3(BJ) relaxations of an anion, in PySCF (16 atoms): 1,806 s on 8 vCPUs (AMD EPYC).", "a repeat of two charges' ωB97M-V single points, for the orbital between them, in PySCF (21 atoms): 407 s on 8 vCPUs (Intel Xeon)."]}